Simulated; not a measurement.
{"formula": "CsFeF4", "space_group": "Pmma", "property": "orbital make-up of the electronic states", "method": {"name": "r²SCAN+U (U = 2.5 eV on Fe), with Löwdin's projections of the states", "program": "our DFT code", "known_error": "In our tests on eleven compounds of Cr to Ni, VASP's U, which acts on other orbitals than our DFT code's, gave the d states 1 to 9 points more of the valence edge, in one made the lowest empty state another band's, and moved the d states' centre up by up to 0.4 eV and the anion's p down by up to 0.6 in the five where those were compared, while another choice of orbitals often changes a share by 10 to 60% of itself."}, "notes": ["Our DFT code projects the states on free atoms' orbitals, made orthogonal by Löwdin's method, and our own script averages over energy, so counts and shares are approximate.", "A shell's centre is the mean energy of the middle 80% of its filled states, over all its element's atoms, and its marks are the means around their 10% and 90% points. Its count includes its share of the bonds, so a formally empty shell has one too.", "What a shell has below the lowest energy that is counted, as in the 2s bands of N, O and F, is left out, so its count can be short.", "Energies are from the valence-band top, and states are counted down to −12 eV, or −17 for Cs 5p. A shell may have gaps between its marks, so its centre is a mean and needn't be a level. Weight in a distant band can pull a mark far out, and the centre too.", "The U lowers the filled states of the shell that it acts on and raises the empty ones, so these figures depend on its size.", "The shares of the highest filled and the lowest empty state are means over any states that are degenerate with them. Those within 0.3 eV can differ, since a flatter band nearby can outweigh that state.", "The rest of the states lies in shells that aren't named, such as most elements' outer s, or in no orbital, as between the atoms. Most metals' empty p shells aren't projected on, so their neighbours' counts and shares take in part of that weight.", "The empty d shell of Cs isn't projected on, so the other atoms' shares take in part of that weight.", "These states are calculated without spin–orbit coupling, which would split Cs 5p.", "The remaining notes are on the crystal's structure and ground state.", "In our tests on five chlorides and bromides, the gap in r²SCAN with a U was up to 1.5 eV too narrow. We have tested no fluoride, whose gap may be several eV too narrow.", "r²SCAN+U can choose the wrong magnetic order, or give one to a crystal that really has none."], "values": {"filled_shells": {"Cs 5p": {"electrons_per_atom": 6.0, "centre_eV": -4.98, "lower_mark_eV": -5.6, "upper_mark_eV": -3.8}, "Fe 3d": {"electrons_per_atom": 5.5, "centre_eV": -5.15, "lower_mark_eV": -6.5, "upper_mark_eV": -1.4}, "F 2p": {"electrons_per_atom": 5.7, "centre_eV": -2.16, "lower_mark_eV": -4.8, "upper_mark_eV": -1.0}}, "shares_within_0.3_eV_of_the_valence_band_top_percent": {"F 2p": 70, "Fe 3d": 27, "the rest": 4}, "shares_within_0.3_eV_of_the_conduction_band_bottom_percent": {"Fe 3d": 91, "F 2p": 8, "the rest": 1}, "shares_of_the_highest_filled_state_percent": {"F 2p": 72, "Fe 3d": 25, "the rest": 3}, "shares_of_the_lowest_empty_state_percent": {"Fe 3d": 94, "F 2p": 6, "the rest": 1}}, "structure": {"cell": {"a": 7.799, "b": 3.939, "c": 6.527}, "sites": [["Cs", "2e", 0.25, 0, 0.4619], ["Fe", "2b", 0, 0.5, 0], ["F", "2a", 0, 0, 0], ["F", "2f", 0.25, 0.5, 0.0527], ["F", "4j", 0.0335, 0.5, 0.7148]], "relaxed_in": "r²SCAN+U (U = 2.5 eV on Fe)", "starting_structure": "a calculated one from the Materials Cloud three-dimensional crystals database, as copied in the data set Massive Atomic Diversity"}, "ground_state": {"method": "r²SCAN+U", "program": "our DFT code", "energy_above_hull_meV_per_atom": 0, "magnetic_order": "antiferromagnetic"}, "notes_on_the_results": {"notes": ["The highest energy at which Cs 5p holds most of the states is −4.39 eV, with no empty range between that and the next filled states.", "The remaining notes are on the crystal's structure and ground state.", "The crystal's relaxation began in space group Pbcm with 24 atoms in the primitive cell, and ended within 0.03 Å of the higher symmetry of space group Pmma."]}, "run_times": {"this_property": ["Our DFT code, r²SCAN+U single point with density of states (48 atoms, 48 k-points, 245-point k-mesh for the density of states, spin-polarised): 3.2 min on 16 vCPUs (AMD EPYC)."]}}